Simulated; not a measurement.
{"formula": "RaGeN2", "space_group": "Cmce", "property": "electric field gradients and quadrupole couplings", "method": {"name": "r²SCAN", "program": "dft", "known_error": "In our tests on 74 crystals, 83 quadrupole couplings of various elements lay typically 10% from the measured ones, and within 25% four times in five, though small ones can be far off."}, "notes": ["The gradients are for atoms at rest. Vzz is the tensor's principal value of largest size. A coupling is the size of eQVzz/h, for the isotope's tabulated quadrupole moment Q (Stone, IAEA, INDC(NDS)-0833, 2021). A site's number counts its element's sites in the structure's order.", "We haven't compared a gradient at Ra with measurement, so the known error doesn't cover it.", "The values leave out spin–orbit coupling.", "The remaining notes are on the crystal's structure and ground state.", "Nearly all the compounds of Ra from which the hull is built are copies of like elements' compounds, so a missing competing phase is likelier than usual.", "The gap in r²SCAN is typically 20 to 30% too narrow, by our tests."], "caution": "Some of these results are doubtful; see the notes after them.", "values": {"sites": {"Ra": {"Vzz_1e21_V_per_m2": 36.8, "asymmetry": 0.84}, "Ge": {"Vzz_1e21_V_per_m2": 4.16, "asymmetry": 0.18, "isotope": "73Ge", "quadrupole_coupling_size_MHz": 19.7, "highest_NQR_line_MHz": 3.28}, "N1": {"Vzz_1e21_V_per_m2": -4.83, "asymmetry": 0.84, "Vzz_axis": "at 89° to its shortest bond (to Ge)", "isotope": "14N", "quadrupole_coupling_size_MHz": 2.39, "highest_NQR_line_MHz": 2.29}, "N2": {"Vzz_1e21_V_per_m2": 4.33, "asymmetry": 0.85, "Vzz_axis": "at 35° to its shortest bond (to Ge)", "isotope": "14N", "quadrupole_coupling_size_MHz": 2.14, "highest_NQR_line_MHz": 2.06}}}, "structure": {"cell": {"a": 5.877, "b": 12.041, "c": 7.902}, "sites": [["Ra", "8f", 0, 0.1686, 0.0695], ["Ge", "8f", 0, 0.0525, 0.6444], ["N", "8e", 0.25, 0.3854, 0.25], ["N", "8f", 0, 0.1005, 0.4131]], "relaxed_in": "r²SCAN", "starting_structure": "a guess, made by putting other elements into another crystal's structure, with its cell estimated from like compounds, by learned potentials and a fit to DFT's volumes"}, "ground_state": {"method": "r²SCAN", "program": "dft", "energy_above_hull_meV_per_atom": 0, "magnetic_order": "none"}, "notes_on_the_results": {"notes": ["By Löwdin's projections, N1's p orbital along the axis of Vzz holds 1.59 electrons, and the two across it 1.38 each on average; N2's p orbital along the axis of Vzz holds 1.31 electrons, and the two across it 1.50 each on average. These counts move charge from anions to cations, so they compare only between sites with like neighbours, and to about 0.03 electron. In our tests such counts followed large changes of a gradient, but not always those of about 10%.", "Where the asymmetry is near 1, Vzz's sign and axis say little."]}, "run_times": {"this_property": ["r²SCAN single point with electric field gradients (16 atoms, 160 k-points): 62 s on 4 vCPUs (Intel Xeon).", "r²SCAN single point (16 atoms, 160 k-points): 94 s on 4 vCPUs (Intel Xeon).", "Together these used 10 vCPU-minutes."]}}